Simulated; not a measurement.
{"formula": "La3Pd3Ga8", "space_group": "Immm", "property": "relaxed structure and formation energy", "method": {"name": "r²SCAN", "program": "dft", "known_error": "On alloys and other crystals with few anions or none in our tests, it missed measured formation enthalpies by 0.05 eV per atom and volumes by 1.5% on average. Its competing phases and elements may have used any of our builds. Put on one zero, their energies agreed within 0.13 meV per atom in nine of ten, but about one magnetic run in fifty ended in another state."}, "notes": ["A learned potential took the relaxation's first steps, and DFT finished it. No distortion of lower symmetry was looked for, except any that an order of spins or orbitals brings, so the crystal may be unstable against one.", "The hull is built from a list of measured and predicted phases of these elements, in the same method. Most of those were relaxed by a learned potential and then loosely by DFT, which in a few left the potential's cell as it was.", "In our tests the cohesive energies of 22 transition metals missed by 0.4 eV per atom on average, and a compound carries its elements' errors in proportion.", "The states at the Fermi level are averaged over about 0.1 eV.", "A label such as La1 counts that element's sites, in the structure's order.", "The formation energy is relative to double hcp La, fcc Pd (ferromagnetic in r²SCAN, unlike the real metal; the moments lower that metal by about 10 meV per Pd atom) and α-Ga.", "Our list of phases has no other structure of this formula, so none was compared."], "structure": {"cell": {"a": 4.352, "b": 9.93, "c": 12.695}, "sites": [["La", "2a", 0, 0, 0], ["La", "4i", 0, 0, 0.3181], ["Pd", "2d", 0.5, 0, 0.5], ["Pd", "4h", 0, 0.2202, 0.5], ["Ga", "8l", 0, 0.2786, 0.1281], ["Ga", "8l", 0, 0.3671, 0.3327]], "relaxed_in": "r²SCAN", "before_relaxation": {"source": "a calculated one from the Alexandria database", "space_group": "Immm", "cell": {"a": 4.394, "b": 9.935, "c": 12.775}, "sites": [["La", "2a", 0, 0, 0], ["La", "4i", 0, 0, 0.316], ["Pd", "2d", 0.5, 0, 0.5], ["Pd", "4h", 0, 0.2174, 0.5], ["Ga", "8l", 0, 0.2789, 0.128], ["Ga", "8l", 0, 0.3664, 0.3328]]}}, "values": {"formation_energy_eV_per_atom": -0.769, "energy_above_hull_meV_per_atom": 61, "cohesive_energy_eV_per_atom": 4.11, "band_gap_eV": 0.0, "states_at_fermi_level_per_eV_per_atom": 0.42, "unenhanced_sommerfeld_coefficient_mJ_per_K2_per_mol_of_atoms": 0.99, "density_g_per_cm3": 7.83, "volume_Å3_per_atom": 19.6, "magnetic_order": "none", "dimensions_of_bonding": 3, "is_polar": false, "nearest_neighbours_Å": {"Pd–Ga": 2.58, "Ga–Ga": 2.64, "La–Ga": 3.17}, "neighbours": {"La1": "12 Ga (4 at 3.21 and 8 at 3.31 Å), 4 Pd at 3.53 Å and 2 La at 4.04 Å", "La2": "12 Ga (8 at 3.17 to 3.18 and 4 at 3.65 to 3.67 Å), 4 Pd (2 at 3.17 and 2 at 3.18 Å) and 1 La at 4.04 Å", "Pd1": "4 Ga at 2.73 Å, 4 Pd at 3.08 Å and 4 La at 3.17 Å [distorted cuboctahedron]", "Pd2": "6 Ga (2 at 2.58 and 4 at 2.72 Å), 2 Pd at 3.08 Å and 4 La (2 at 3.18 and 2 at 3.53 Å)", "Ga1": "3 Ga (2 at 2.66 and 1 at 2.74 Å), 3 Pd (2 at 2.72 and 1 at 2.73 Å) and 4 La (2 at 3.17, 1 at 3.21 and 1 at 3.67 Å) [1 more Ga at 3.25 Å]", "Ga2": "1 Pd at 2.58 Å, 4 Ga (1 at 2.64, 2 at 2.66 and 1 at 2.74 Å) and 5 La (2 at 3.18, 2 at 3.31 and 1 at 3.65 Å)"}, "lowest_mixture_of_other_formulas": [{"formula": "LaPdGa3", "space_group": "Cmcm", "share_of_atoms": 0.536, "formation_energy_eV_per_atom": -0.816, "structure_is_by_analogy": true}, {"formula": "La2Pd3Ga5", "space_group": "Ibam", "share_of_atoms": 0.357, "formation_energy_eV_per_atom": -0.854, "structure_is_from": "Alexandria"}, {"formula": "LaGa2", "space_group": "P6/mmm", "share_of_atoms": 0.107, "formation_energy_eV_per_atom": -0.819, "structure_is_from": "the Materials Project"}], "energy_above_that_mixture_meV_per_atom": 61}, "notes_on_the_results": {"notes": ["No lower state came from starting with parallel spins."]}, "run_times": {"relaxation_and_ground_state": ["The learned potential PET-MAD, first guess at the structure, which DFT may not use (14 atoms): 13 s on 4 vCPUs (AMD EPYC).", "r²SCAN single point, 2 runs (14 atoms): 11 s (135 k-points, light settings) and 26 s (40 k-points, spin-polarised) on 4 vCPUs (AMD EPYC).", "r²SCAN single point, 3 runs (14 atoms): from 10 s (135 k-points, spin-polarised, light settings) to 13 s (324 k-points) on 16 vCPUs (AMD EPYC), summing to 34 s.", "r²SCAN relaxation (14 atoms, 135 k-points, 5 steps): 14 s on 16 vCPUs (AMD EPYC).", "r²SCAN single point with band energies (14 atoms, 160 k-points, bands at 135 k-points): 19 s on 16 vCPUs (AMD EPYC).", "Together these used 21 vCPU-minutes."]}}